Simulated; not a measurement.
{"formula": "Ba2ScNpSe6", "space_group": "P2_1/c", "property": "Mössbauer parameters", "of": {"nucleus": "237Np"}, "method": {"name": "r²SCAN+rVV10", "program": "dft", "known_error": "In our tests its isomer shifts missed 6 measured ones by 6 mm/s on average, of a range of 92."}, "notes": ["The parameters are for atoms at rest. They are calculated with harder PAW data than usual. Velocities are for the γ ray of 59.54 keV. The coupling is eQVzz, for the ground level's tabulated quadrupole moment Q of +3886 mb (Stone, IAEA, INDC(NDS)-0833, 2021).", "The isomer shift is against NpAl₂, from the density at the nucleus by a straight line that is fitted to the measured shifts of 6 sites. So few sites, of which only one is in a metal, make the known error itself unsure. The one of Np(VI) was missed by 16 mm/s when it was left out of the fit. We haven't compared this nucleus's calculated couplings with measured ones.", "Spin–orbit coupling is left out, which can move the gradients at and beside Np. In our tests it moved some heavy elements' by next to nothing, and Bi's in Bi₂Se₃ by over half.", "The gradients are those of the magnetic state, whose order, uneven filling of the orbitals or slight distortion can give a site a gradient or an asymmetry that the structure's symmetry forbids.", "The remaining notes are on the crystal's structure and ground state.", "A partly filled 5f shell has several states in r²SCAN, and a calculation can end in one that is up to 0.1 eV per atom above the lowest, with another gap and another ranking of the magnetic orders.", "The ground state's moments on neptunium are the spins alone, without the orbital moments that spin–orbit coupling brings. The real moments on neptunium, and their order, may be quite different, or they may vanish.", "r²SCAN puts the filled 5f levels of neptunium too high and the empty ones too low, so the real gap may be much wider than r²SCAN's.", "r²SCAN+rVV10 can choose the wrong magnetic order, or give one to a crystal that really has none."], "caution": "The crystal's structure or ground state is in some doubt; see the notes after the results.", "structure": {"cell": {"a": 7.322, "b": 7.556, "c": 12.843, "beta": 125.01}, "sites": [["Ba", "4e", 0.2326, 0.0654, 0.7498], ["Sc", "2a", 0, 0, 0], ["Np", "2d", 0.5, 0, 0.5], ["Se", "4e", 0.1582, 0.2043, 0.4594], ["Se", "4e", 0.2579, 0.7002, 0.4615], ["Se", "4e", 0.3249, 0.0067, 0.2477]], "relaxed_in": "r²SCAN+rVV10", "starting_structure": "a calculated one from the Alexandria database"}, "values": {"sites": {"Np": {"isomer_shift_mm_per_s": -14, "quadrupole_coupling_mm_per_s": null}}}, "ground_state": {"method": "r²SCAN+rVV10", "program": "dft", "energy_above_hull_meV_per_atom": 55, "magnetic_order": "antiferromagnetic"}, "notes_on_the_results": {"notes": ["At Np the calculation gives a quadrupole coupling eQVzz of +17.09 mm/s, from Vzz = +8.74 at 57° to its shortest bond (to Se) and η = 0.19, with Vzz in 10²¹ V/m².", "No quadrupole coupling is given as a value, since the f shell may be partly filled, and this calculation can't be relied on for which of its orbitals are filled.", "No hyperfine field is given, since at Np it usually comes mostly from the 5f electrons' orbital moment, which needs spin–orbit coupling.", "The remaining notes are on the crystal's structure and ground state.", "The ground state's band edges weren't searched for again with spin–orbit coupling, so its gap with that may be too wide."]}, "run_times": {"this_property": ["r²SCAN+rVV10 single point with electric field gradients (40 atoms, 36 k-points, spin-polarised, 800 eV cutoff): 10 min on 32 vCPUs (Intel Xeon)."]}}